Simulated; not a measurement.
{"formula": "KNaTe", "space_group": "Pnma", "property": "point defect", "of": {"defect": "Sb on Te's site"}, "method": {"name": "HSE06 supercell at one k-point, with the atoms held where r²SCAN+rVV10 left them after a search in PBEsol, and corrected for its size", "program": "VASP 6.6.1, with our DFT code for the band gap and the permittivities, and pydefect 0.10.1 for the correction", "known_error": "Only two deep acceptors' levels were checked, which were 0.06 and 0.13 eV deeper than measured."}, "notes": ["Charges from +3 to −1 were calculated, in a supercell of 48 atoms whose images lie 12.5 Å apart. There, at one k-point, VASP relaxed 16 defect structures with PBEsol, and then, with r²SCAN+rVV10, the best at each charge that the defect held. A relaxation stops, often at its first step in the second functional, once it is predicted to gain under 4 meV more in the first or 8 meV in the second, and that gain is counted. One that runs out of steps may have up to 50 meV left. The size correction (after Kumagai and Oba) uses a static permittivity of 7.4 to 8.1 by axis.", "The remaining notes are on the crystal's structure and ground state.", "The gap in r²SCAN+rVV10 is typically 20 to 30% too narrow, by our tests.", "With spin–orbit coupling a gap in r²SCAN+rVV10 is usually too narrow, so it needn't be nearer the real one than the gap without."], "caution": "Some of these results are doubtful; see the notes after them.", "values": {"host_band_gap_eV": 2.89, "stable_charges": [3, 1, 0, -1], "transition_levels": [{"charges": "+3/+1", "above_valence_band_eV": 0.17, "below_conduction_band_eV": 2.72}, {"charges": "+1/0", "above_valence_band_eV": 0.34, "below_conduction_band_eV": 2.55}, {"charges": "0/-1", "above_valence_band_eV": 1.44, "below_conduction_band_eV": 1.46}]}, "structure": {"cell": {"a": 8.491, "b": 5.106, "c": 9.186}, "sites": [["K", "4c", 0.0113, 0.25, 0.1892], ["Na", "4c", 0.1473, 0.25, 0.5747], ["Te", "4c", 0.2767, 0.25, 0.8952]], "relaxed_in": "r²SCAN+rVV10", "starting_structure": "a measured one from the Crystallography Open Database"}, "ground_state": {"method": "r²SCAN+rVV10", "program": "our DFT code", "energy_above_hull_meV_per_atom": 0, "magnetic_order": "none"}, "notes_on_the_results": {"notes": ["VASP then ran HSE06 on five of the defect's structures and on the perfect cell, with the atoms held. Those are the states that were stable in r²SCAN or might become so, and the hybrid hasn't tested any other charge. The valence-band top is the perfect cell's highest level, moved by r²SCAN's step from its k-point to the true top, and the gap of 2.9 eV is HSE06's by our DFT code. These values leave out spin–orbit coupling, which narrows the ground state's gap by 0.20 eV.", "As the Fermi level rises through the gap, the defect's charge goes from +3 to +1, then 0, then −1. (+3/+1) lies 0.17 eV above the valence-band top and 2.72 eV below the conduction-band bottom. It takes more than one electron at once (negative U), and there the charge +2 lies 0.15 eV higher. (+1/0) lies 0.34 eV above the valence-band top and 2.55 eV below the conduction-band bottom. (0/−1) lies 1.44 eV above the valence-band top and 1.46 eV below the conduction-band bottom.", "Counting from the valence-band top, the study from r²SCAN+rVV10's energies, in the same gap, has (+1/0) at 0.40 eV; (0/−1) at 1.47 eV.", "At a charge of −1, it has 4 Na at 3.05 to 3.09 Å and 5 K at 3.48 to 3.60 Å, where Te had 4 Na at 3.11 to 3.16 Å and 5 K at 3.52 to 3.65 Å. At a charge of 0, with one unpaired electron and 73% of the atoms' spin on one Sb, it has 4 Na at 3.12 to 3.23 Å and 5 K at 3.57 to 3.66 Å, where Te had 4 Na at 3.11 to 3.16 Å and 5 K at 3.52 to 3.65 Å. At a charge of +1, with two unpaired electrons and 70% of the atoms' spin on one Sb, it has 4 Na at 3.18 to 3.29 Å and 5 K at 3.68 to 3.75 Å, where Te had 4 Na at 3.11 to 3.16 Å and 5 K at 3.52 to 3.65 Å. At a charge of +3, it has 2 Te at 2.90 Å, 3 Na at 3.12 to 3.23 Å and 3 K at 3.51 to 3.71 Å, where Te had 4 Na at 3.11 to 3.16 Å and 5 K at 3.52 to 3.65 Å, and lies 2.2 Å off the site, and one Na atom has moved 1.9 Å away from the defect's site.", "So near the valence-band top, and at so high a charge, (+3/+1) may not lie in the gap at all, given the error of the correction for the cell's size.", "Each charge's spin was chosen in PBEsol, at a k-point that splits degenerate levels, so a higher one may be the true one. At a charge of +3 it has moved so far that it is really an interstitial beside a vacancy. Only the nearest neighbours are listed, so longer bonds may be left out.", "HSE06 often makes so wide a gap too narrow, by a few tenths of an eV or, in the widest, by over 2 eV, so levels may lie further from one edge or both than is given, and one just inside the true gap may be missed.", "The remaining notes are on the crystal's structure and ground state.", "An estimate puts this formula's other structure higher. It rests on a stored DFT result in our DFT code's r²SCAN, shifted by a fit to the scale of our DFT code's r²SCAN+rVV10. Only the shift depends on a structure that a learned potential relaxed."]}, "run_times": {"this_property": ["Our DFT code, r²SCAN single point, 2 runs (12 atoms): 6 s (24 k-points) and 15 s (90 k-points) on 4 vCPUs (Intel Xeon).", "Our DFT code, r²SCAN single point with band energies (12 atoms, 24 k-points, bands at 54 k-points): 7 s on 16 vCPUs (Intel Xeon).", "Our DFT code, r²SCAN single point with band energies, 2 runs (12 atoms, bands at 4 k-points): 9 s (24 k-points) and 12 s (54 k-points) on 4 vCPUs (Intel Xeon).", "Our DFT code, HSE06 single point (12 atoms, 45 k-points): 58 s on 16 vCPUs (Intel Xeon).", "Our DFT code, r²SCAN DFPT Γ-point phonons, permittivity and Born charges with their ground state (12 atoms, 54 k-points, 360-point k-mesh for the field's response in a reduced basis): 7.0 min on 16 vCPUs (Intel Xeon).", "pydefect, finite-size charge corrections, 21 runs: 2 to 3 s each on 4 vCPUs (AMD EPYC), summing to 46 s.", "Its runs, timed or not, include those on the perfect crystal, and the semilocal search for the defect's structures."]}}